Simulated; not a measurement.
{"formula": "LaRu2Ga2", "space_group": "I4/mmm", "property": "Mössbauer parameters", "of": {"nucleus": "99Ru"}, "method": {"name": "r²SCAN", "program": "dft", "known_error": "In our tests its isomer shifts missed 11 measured ones by 0.06 mm/s on average, of a range of 1.9."}, "notes": ["The parameters are for atoms at rest. Velocities are for the γ ray of 89.4 keV. The coupling is eQVzz, for the excited level's tabulated quadrupole moment Q of +231 mb (Stone, IAEA, INDC(NDS)-0833, 2021).", "The isomer shift is against Ru metal, from the density at the nucleus by a straight line that is fitted to the measured shifts of 11 sites. Four of those are complex ions, which we calculated in salts of our own choice. We haven't compared this nucleus's calculated couplings with measured ones."], "structure": {"cell": {"a": 4.326, "c": 10.16}, "sites": [["La", "2a", 0, 0, 0], ["Ru", "4e", 0, 0, 0.3845], ["Ga", "4d", 0, 0.5, 0.25]], "relaxed_in": "r²SCAN", "starting_structure": "a calculated one from the Alexandria database"}, "values": {"sites": {"Ru": {"isomer_shift_mm_per_s": 0.05, "quadrupole_coupling_mm_per_s": 0.71, "Vzz_1e21_V_per_m2": 9.17, "asymmetry": 0, "Vzz_axis": "along c (towards a neighbouring Ru)"}}}, "ground_state": {"method": "r²SCAN", "program": "dft", "energy_above_hull_meV_per_atom": 84, "magnetic_order": "none"}, "notes_on_the_results": {"notes": ["By Löwdin's projections, Ru's d orbitals hold 7.45 electrons, and dxy + dx²−y² − (dxz + dyz)/2 − dz² is +0.27, with z along the axis of Vzz. These counts move charge from anions to cations, so they compare only between sites with like neighbours, and to about 0.03 electron. A positive imbalance makes Vzz more positive, but uneven p orbitals, which aren't counted, often outweigh it."]}, "run_times": {"this_property": ["r²SCAN single point with electric field gradients, 2 runs (5 atoms): 17 s (2,025 k-points) and 39 s (4,096 k-points) on 4 vCPUs (Intel Xeon).", "r²SCAN single point (5 atoms, 972 k-points): 25 s on 4 vCPUs (Intel Xeon).", "Together these used 5.4 vCPU-minutes."]}}